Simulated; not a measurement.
{"formula": "GaSiTe4", "space_group": "I-4", "property": "optical response and colour of a metal", "method": {"name": "r²SCAN+rVV10", "program": "dft", "known_error": "In our tests on 21 metals, its reflectance near 633 nm missed the measured one by 4 percentage points in the median, but by 19 to 28 in copper, TiN and AuAl₂, and in an earlier test by 38 in VN."}, "notes": ["The spectrum is that of independent particles, without local fields or spin–orbit coupling. The free electrons' damping isn't calculated, but taken as 0.1 eV. The transitions between bands are smeared by 0.1 eV, and their lifetimes, which would smooth peaks and dips, are left out.", "A reflectance is a flat surface's at normal incidence, and the colour is that of its mirror reflection in daylight. They and ε are means over polarisations. The film is free-standing and has that mean ε, and the sunlight is AM1.5G. The sphere is far smaller than the wavelength, and a value for a range is a mean over photon energy.", "The lowest plasmon is taken as the first energy at which ε₁ rises through zero with an ε₂ under 2, or under 5 if that zero is sharp. The strongest peak of energy loss can lie far higher. Over 8 eV ε₁ often grazes zero, so the plasmon can be many eV wide, and another zero could have counted. Its energy hasn't been tested against measurement."], "values": {"unscreened_plasma_energy_of_free_electrons_eV": 2.7, "least_unscreened_plasma_energy_over_polarisations_eV": 2.59, "polarisation_of_plasmon_and_onset": "along c", "lowest_plasmon_eV": 16.41, "interband_onset_eV": null, "reflectance_percent": {"450 nm": 32, "550 nm": 30, "633 nm": 24, "650 nm": 23}, "permittivity_at_633_nm": {"ε1": 8.4, "ε2": 1.6}, "interband_ε2": {"0.5 eV": 23, "0.75 eV": 7.5, "1 eV": 4.9, "1.25 eV": 2.9, "1.5 eV": 2.0, "2 eV": 1.6, "3 eV": 8.0, "5 eV": 12}, "colour_CIELAB": {"L*": 61, "a*": -4, "b*": -5, "C*": 6}, "sunlight_absorbed_by_an_opaque_piece_percent": 68, "daylight_through_a_10_nm_film_percent": 59, "width_of_hyperbolic_range_eV": 0.0, "absorption_of_a_small_sphere_in_water_um2_per_um3": {"400 to 700 nm": 6.2, "700 to 1350 nm": 11}, "mean_interband_ε2_from_800_to_2500_nm": 6.5}, "structure": {"cell": {"a": 5.926, "c": 10.721}, "sites": [["Ga", "2a", 0, 0, 0], ["Si", "2c", 0, 0.5, 0.25], ["Te", "8g", 0.2262, 0.2356, 0.6253]], "relaxed_in": "r²SCAN+rVV10", "starting_structure": "a calculated one from the Alexandria database"}, "ground_state": {"method": "r²SCAN+rVV10", "program": "dft", "energy_above_hull_meV_per_atom": 85, "magnetic_order": "none"}, "notes_on_the_results": {"notes": ["The free electrons' plasma energy is 2.70 eV (2.6 across c and 2.9 along c). The plasmon is given for light polarised along c, where the crystal conducts best. That polarisation's ε₁ first rises through zero at 1.38 eV, but with an ε₂ of 2.6 that is too damped to count as a plasmon. With such a loss a zero counts only if its width is under a fifth of its energy, and this one's width is 0.38 eV. The lowest zero that is sharp, or has little loss, is the plasmon at 16.41 eV.", "Up to 8 eV, the mean ε₂ of the transitions between bands has a local peak of 13 at 4.5 eV. For light polarised along c, the ε₂ of the transitions between bands is already over 1 at 0.3 eV, the lowest energy that is looked at, so no onset is given. But it falls under 1 higher up. Counting only energies below 5 eV, it stays there longest from 1.52 eV, and that stretch ends at 1.79 eV. A clear window, in which it stays under 1 just above the plasmon, is looked for only where the plasmon lies under 5 eV.", "Between 0.5 and 5 eV, a small sphere of it in water absorbs with its most prominent peak at 1.12 eV, where its cross-section for each volume is 20 μm² per μm³ and ε is −3.3 + 5.1i for the polarisation that absorbs most. By 5 eV that cross-section has risen further, to 43. The sphere's plasmon needs ε₁ near −3.5 and a small ε₂.", "From 5.29 eV to 5.91 eV, ε₁ is negative for one polarisation and positive for another, and that is the widest of several such stretches. But to count as hyperbolic it has to be larger in size than ε₂ in both, and no such range is 0.05 eV wide. Within that stretch it comes nearest at 5.56 eV, where ε is −1.7 + 9.3i across c and 0.40 + 6.9i along c."]}, "run_times": {"this_property": ["r²SCAN+rVV10 single point with independent-particle optics (6 atoms, 432 k-points, 92 bands, k·p interpolation between the k-points): 2.2 min on 4 vCPUs (Intel Xeon)."]}}